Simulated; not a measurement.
{"formula": "LaSc2Ga4", "space_group": "Immm", "property": "electric field gradients and quadrupole couplings", "method": {"name": "r²SCAN", "program": "dft", "known_error": "In our tests on 74 crystals, 83 quadrupole couplings of various elements lay typically 10% from the measured ones, and within 25% four times in five, though small ones can be far off."}, "notes": ["The gradients are for atoms at rest. Vzz is the tensor's principal value of largest size. A coupling is the size of eQVzz/h, for the isotope's tabulated quadrupole moment Q (Stone, IAEA, INDC(NDS)-0833, 2021). A site's number counts its element's sites in the structure's order."], "caution": "Some of these results are doubtful; see the notes after them.", "values": {"sites": {"La": {"Vzz_1e21_V_per_m2": -5.84, "asymmetry": 0.39, "isotope": "139La", "quadrupole_coupling_size_MHz": 29.1, "highest_NQR_line_MHz": 6.13}, "Sc": {"Vzz_1e21_V_per_m2": -1.67, "asymmetry": 0.07, "isotope": "45Sc", "quadrupole_coupling_size_MHz": 8.87, "highest_NQR_line_MHz": 1.9}, "Ga1": {"Vzz_1e21_V_per_m2": -2.6, "asymmetry": 0.53, "Vzz_axis": "along b", "isotope": "69Ga", "quadrupole_coupling_size_MHz": 10.7, "highest_NQR_line_MHz": 5.62}, "Ga2": {"Vzz_1e21_V_per_m2": -1.28, "asymmetry": 0.75, "Vzz_axis": "along c", "isotope": "69Ga", "quadrupole_coupling_size_MHz": 5.29, "highest_NQR_line_MHz": 2.88}}}, "structure": {"cell": {"a": 4.088, "b": 4.226, "c": 17.629}, "sites": [["La", "2a", 0, 0, 0], ["Sc", "4j", 0.5, 0, 0.1858], ["Ga", "4i", 0, 0, 0.4274], ["Ga", "4j", 0.5, 0, 0.3455]], "relaxed_in": "r²SCAN", "starting_structure": "a calculated one from the Alexandria database"}, "ground_state": {"method": "r²SCAN", "program": "dft", "energy_above_hull_meV_per_atom": 44, "magnetic_order": "none"}, "notes_on_the_results": {"notes": ["By Löwdin's projections, Ga1's p orbital along the axis of Vzz holds 0.91 electrons, and the two across it 0.76 each on average; Ga2's p orbital along the axis of Vzz holds 0.92 electrons, and the two across it 0.87 each on average. These counts move charge from anions to cations, so they compare only between sites with like neighbours, and to about 0.03 electron. In our tests an imbalance of under 0.2 electron followed the gradient poorly.", "At La and Sc, a coarser mesh of k-points may change the gradient by up to a quarter, or by 0.04 × 10²¹ V/m² where it is small."]}, "run_times": {"this_property": ["r²SCAN single point with electric field gradients, 2 runs (7 atoms): 14 s (1,296 k-points) and 26 s (2,700 k-points) on 16 vCPUs (AMD EPYC).", "r²SCAN single point (7 atoms, 576 k-points): 24 s on 4 vCPUs (AMD EPYC).", "Together these used 12 vCPU-minutes."]}}